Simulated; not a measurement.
{"formula": "Ba2La2Bi2P", "space_group": "I4/mmm", "property": "Bader charges", "method": {"name": "r²SCAN+rVV10, with Bader's analysis of the density", "program": "our DFT code", "known_error": "In our tests on over 100 crystals, our DFT code's and VASP's mean charges of an element differed by 0.01 e in the median, and by about 0.3 e at most, in perchlorates, where our DFT code's match a calculation with all the electrons."}, "notes": ["A Bader charge is not an oxidation state: in a salt it's usually smaller, and in an alloy it also counts how the atoms share the space.", "Our own script averages the atoms' charges, and gives any maximum of the density on a bond between two like atoms of a non-metal or metalloid to those atoms.", "Electrons between the atoms, as in an electride, count as an atom's unless the density has a maximum there.", "The values leave out spin–orbit coupling."], "values": {"mean_charges_e": {"Ba": 1.28, "La": 1.46, "Bi": -1.82, "P": -1.84}, "mean_basin_volumes_Å3": {"Ba": 35.0, "La": 25.2, "Bi": 63.7, "P": 29.7}}, "structure": {"cell": {"a": 5.548, "c": 18.037}, "sites": [["Ba", "4e", 0, 0, 0.1755], ["La", "4c", 0, 0.5, 0], ["Bi", "4e", 0, 0, 0.3741], ["P", "2a", 0, 0, 0]], "relaxed_in": "r²SCAN+rVV10", "starting_structure": "a calculated one from the Alexandria database"}, "ground_state": {"method": "r²SCAN+rVV10", "program": "our DFT code", "energy_above_hull_meV_per_atom": 121, "magnetic_order": "none"}, "run_times": {"this_property": ["Our DFT code, r²SCAN+rVV10 single point with Bader charges (7 atoms, 392 k-points): 30 s on 4 vCPUs (AMD EPYC)."]}}